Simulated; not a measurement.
{"formula": "Ta4Ni4Ir5", "space_group": "I4/m", "property": "Mössbauer parameters", "of": {"nucleus": "193Ir"}, "method": {"name": "r²SCAN", "program": "dft", "known_error": "These runs use the DFT code's usual PAW data, as the ground state did."}, "notes": ["The hyperfine field rests on the calculated magnetic order, leaves out its orbital and dipolar parts, which can be as large, and isn't given as a value. It has hardly been tested at this nucleus, and may be several times off.", "Spin–orbit coupling is left out, which can move the gradients at and beside Ta and Ir. In our tests it moved some heavy elements' by next to nothing, and Bi's in Bi₂Se₃ by over half.", "The gradients are those of the magnetic state, whose order, uneven filling of the orbitals or slight distortion can give a site a gradient or an asymmetry that the structure's symmetry forbids."], "caution": "The crystal's structure or ground state is in some doubt; see the notes after the results.", "values": {"sites": {"Ir1": {"isomer_shift_mm_per_s": 0.55, "quadrupole_splitting_mm_per_s": 0.4, "Vzz_1e21_V_per_m2": 2.56, "asymmetry": 0, "Vzz_axis": "along c", "contact_hyperfine_field_T": null}, "Ir2": {"isomer_shift_mm_per_s": 1.13, "quadrupole_splitting_mm_per_s": -0.96, "Vzz_1e21_V_per_m2": -6.12, "asymmetry": 0.33, "Vzz_axis": "at right angles to c", "contact_hyperfine_field_T": null}}, "mean_isomer_shift_mm_per_s": 1.01}, "structure": {"cell": {"a": 9.806, "c": 3.856}, "sites": [["Ta", "8h", 0.1297, 0.242, 0], ["Ni", "8h", 0.0791, 0.6064, 0], ["Ir", "2a", 0, 0, 0], ["Ir", "8h", 0.3033, 0.4454, 0]], "relaxed_in": "r²SCAN", "starting_structure": "a calculated one from the Alexandria database"}, "ground_state": {"method": "r²SCAN", "program": "dft", "energy_above_hull_meV_per_atom": 76, "magnetic_order": "ferromagnetic"}, "notes_on_the_results": {"notes": ["The parameters are for atoms at rest. Velocities are for the γ ray of 73 keV. The splitting has the sign of eQVzz, for the ground level's tabulated quadrupole moment Q of +751 mb (Stone, IAEA, INDC(NDS)-0833, 2021). A site's number counts its element's sites in the structure's order.", "At Ir1 the calculation gives a contact hyperfine field of −10.3 T, counted as positive along the crystal's net spin moment.", "At Ir2 the calculation gives a contact hyperfine field of +5.7 T, counted as positive along the crystal's net spin moment.", "By Löwdin's projections in the DFT code, Ir1's d orbitals hold 7.97 electrons, and dxy + dx²−y² − (dxz + dyz)/2 − dz² is +0.03, with z along the axis of Vzz; Ir2's d orbitals hold 7.94 electrons, and dxy + dx²−y² − (dxz + dyz)/2 − dz² is −0.01, with z along the axis of Vzz. These counts move charge from anions to cations, so they compare only between sites with like neighbours, and to about 0.03 electron. A positive imbalance makes Vzz more positive, but uneven p orbitals, which aren't counted, often outweigh it.", "The isomer shift is against Ir metal, from the density at the nucleus by a straight line that is fitted to the measured shifts of 7 sites. So few sites make the known error itself unsure, and five of them are complex ions, which we calculated in salts of our own choice.", "The remaining notes are on the crystal's structure and ground state.", "DFT often gives a metal weak moments that the real one lacks, so this one's may not be real."]}, "run_times": {"this_property": ["r²SCAN single point with electric field gradients (13 atoms, 1,029 k-points, spin-polarised): 2.5 min on 16 vCPUs (Intel Xeon).", "r²SCAN single point with electric field gradients on a coarser k-mesh as a check (13 atoms, 648 k-points, spin-polarised): 1.7 min on 16 vCPUs (Intel Xeon).", "r²SCAN single point (13 atoms, 648 k-points, spin-polarised): 83 s on 16 vCPUs (Intel Xeon).", "Together these used 88 vCPU-minutes."]}}